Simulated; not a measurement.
{"molecule": "Zn(OSiH3)", "what": "The cross section and rate for the ionisation of (siloxo)zinc by electrons, with its polarisability, in the gas", "formula": "H3OSiZn", "ligands": {"OSiH3": "siloxo"}, "about": "Each species is calculated as one molecule in vacuum, in its lowest form found. Molecules are chosen to fill series, and some have never been made.", "series": ["The ions of M(OSiH3), in the gas", "The ions of ZnX, in the gas"], "method": {"structure": "The lowest form found of the neutral, a doublet, from starts that the learned potential OrbMol-v2 proposed. It was relaxed in ωB97X-D3(BJ), in PySCF.", "cross_section": "The binary-encounter-Bethe (BEB) model of Kim and Rudd (Phys. Rev. A 50, 3954), a formula with no fitted constant, on the binding and kinetic energies of Hartree–Fock orbitals from PySCF 2.15.1. Those are in def2-TZVP. The level with the largest share (98%) of the orbital that ωB97X-D3(BJ)'s ion lacks is moved to ωB97M-V's vertical ionisation energy, as is any that lies above that, and the others keep Hartree–Fock's energies, which are often too deep. The rates depend strongly on those levels, so they're rougher than the peak. It's the total over all the ions that a collision gives, but leaves out excitation followed by autoionisation. Orbitals of like energies are listed together. Atoms beyond Ne have that basis uncontracted, and SBKJC core potentials, after Huo and Kim (Chem. Phys. Lett. 319, 576). Ionisation from those cores is left out.", "on_G₀W₀'s_levels": "The same sum, on ωB97X-D3(BJ)'s orbitals in that basis, with their binding energies from PySCF's G₀W₀ (density-fitted, by analytic continuation), and with no level moved. Each estimates a band of the photoelectron spectrum, without spin–orbit coupling, though beyond about 20 eV a real band often breaks up into satellites. Levels that DFT puts deeper than 40 eV only keep DFT's energies, and are marked so. A level's make-up is Löwdin's, in the free atoms' orbitals. Each spin has levels of its own, which only roughly stand for the ion's multiplets.", "dipole_and_polarisability": "ωB97M-V without its VV10 term, in PySCF, with all electrons in x2c-TZVPPall and diffuse functions. The polarisability is the electronic part alone, from the dipole in small static fields."}, "checks_against_measurements": ["On 13 measured peak cross sections of main-group molecules (etchants, CO2 and halides of Si, Ga, Ge and Sn), BEB on Hartree–Fock's levels is off by a mean of 1.54 Å² (20.6%), and it misses the limits that were set beforehand (20% in values, 50% in their differences, and 85% of those with the right sign). Its mean signed error is -9.8%, and its largest is 3.71 Å². Its differences between related molecules are 38% off, and 10 of the 11 that are clearly not zero have the right sign. On those 13, BEB on G₀W₀'s levels is off by 22.7%, and misses the limits too. On 7 more (alcohols, oxides of nitrogen and C2H2), which are too few to judge, the two are off by 12.5% and 20.6%, or 16.1% and 19.5% with a rough value for SiMe4.", "The rates, and the cross sections away from the peak, aren't checked.", "On 240 measured photoelectron bands up to 20 eV, of 50 small closed-shell molecules with no metal (matched in order), G₀W₀ is off by a mean of 0.24 eV (1.6%) and at most 1.0 eV, which passes the limit of 3% that was set beforehand. On 58 measured first bands of closed shells, many with heavy atoms, G₀W₀ is off by a mean of 0.15 eV (1.3%) and at most 0.5 eV, which passes the limit of 3% that was set beforehand. Radicals' aren't checked.", "On 16 measured polarisabilities (of hydrides, halides, three metallocenes and OsO4), ωB97M-V is off by a mean of 0.31 Å³ (3.6%), which passes the limit of 6% that was set beforehand, as do its trends. It had no case like this one, so this counts as unchecked."], "vertical_ionisation_energy_eV": {"ωB97M-V": 8.97, "PBE0-D3(BJ)": 8.96, "r²SCAN-D4": 9.07, "B2GP-PLYP-D3(BJ)": 8.97, "CCSD(T)": 8.95}, "Hartree–Fock_orbitals_[binding_eV,kinetic_eV,electrons]": [[8.9, 18.5, 1, "moved to the ionisation energy"], [11.5, 34.8, 3], [11.7, 31.4, 1], [14.0, 40.6, 4], [14.7, 52.6, 1], [15.2, 51.5, 1], [18.6, 37.5, 1], [18.7, 43.5, 1], [22.3, 294.3, 10], [34.3, 73.5, 2], [106.8, 151.1, 6], [159.1, 79.1, 2], [558.1, 794.5, 2]], "BEB_cross_section_Å²": {"10 eV": 0.121, "12 eV": 0.431, "15 eV": 1.38, "20 eV": 3.18, "30 eV": 5.7, "50 eV": 7.73, "70 eV": 8.21, "100 eV": 8.08, "200 eV": 6.68, "500 eV": 4.21, "1000 eV": 2.67}, "its_peak": {"eV": 77, "Å²": 8.23}, "BEB_rate_coefficient_for_Maxwellian_electrons_m³_per_s": {"kT = 2 eV": {"value": 2.5e-16, "with_the_methods'_highest_and_lowest_ionisation_energies": [2.4e-16, 2.5e-16]}, "kT = 3 eV": {"value": 1.9e-15, "with_the_methods'_highest_and_lowest_ionisation_energies": [1.9e-15, 1.9e-15]}, "kT = 5 eV": {"value": 1.2e-14, "with_the_methods'_highest_and_lowest_ionisation_energies": [1.2e-14, 1.2e-14]}, "kT = 10 eV": {"value": 5.8e-14, "with_the_methods'_highest_and_lowest_ionisation_energies": [5.8e-14, 5.8e-14]}}, "on_G₀W₀'s_levels": {"G₀W₀_levels_[binding_eV,kinetic_eV,electrons,make-up]": [[9.0, 26.5, 1, "71% Zn 4s"], [10.8, 43.4, 3, "50% O 2p, 38% H 1s"], [11.0, 38.8, 1, "41% O 2p, 40% H 1s"], [12.9, 36.3, 1, "39% O 2p, 31% Si 3p"], [12.9, 39.8, 3, "43% O 2p, 28% Si 3p"], [13.6, 70.4, 1, "54% O 2p"], [14.0, 73.1, 1, "50% O 2p"], [17.0, 146.5, 2, "44% Zn 3d, 25% H 1s"], [17.9, 299.5, 8, "98% Zn 3d"], [18.4, 142.7, 2, "44% Zn 3d, 25% O 2p"], [29.0, 73.8, 2, "80% O 2s"], [91.0, 150.4, 6, "100% Zn 3p", "DFT's"], [138.3, 78.7, 2, "100% Zn 3s", "DFT's"], [522.1, 793.9, 2, "100% O 1s", "DFT's"]], "BEB_cross_section_Å²": {"10 eV": 0.0987, "12 eV": 0.511, "15 eV": 1.63, "20 eV": 3.55, "30 eV": 6.17, "50 eV": 8.32, "70 eV": 8.86, "100 eV": 8.79, "200 eV": 7.42, "500 eV": 4.75, "1000 eV": 3.03}, "its_peak": {"eV": 80, "Å²": 8.91}, "BEB_rate_coefficient_for_Maxwellian_electrons_m³_per_s": {"kT = 2 eV": 2.8e-16, "kT = 3 eV": 2.1e-15, "kT = 5 eV": 1.3e-14, "kT = 10 eV": 6.4e-14}, "agreement": "Its first level, at 8.97 eV, is within 1% of ωB97M-V's vertical ionisation energy. Its peak is 8% above that on Hartree–Fock's levels, and its rate at kT = 3 eV is 12% above theirs."}, "in_ωB97M-V": {"dipole_moment_D": 2.66, "mean_polarisability_Å³": 9.34}, "atoms_in_ωB97X-D3(BJ)_Å": "Zn 0.000 0.000 0.000; Si -1.456 0.261 -2.882; O -0.702 0.701 -1.513; H -0.635 -0.687 -3.688; H -2.757 -0.415 -2.605; H -1.729 1.459 -3.718", "run_times": ["ωB97X-D3(BJ) relaxations of a neutral species, with its vibrations, and its single points in four functionals and with spin–orbit coupling, and its ions at that structure, its Hartree–Fock orbitals and its dipole in small fields, in PySCF (6 atoms): 286 s on 4 vCPUs (AMD EPYC).", "ωB97X-D3(BJ) single points of a neutral and its cation, with the neutral's Hartree–Fock orbitals and G0W0 levels, in PySCF (6 atoms): 65 s on 4 vCPUs (AMD EPYC)."]}